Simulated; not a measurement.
{"formula": "BaIn2O4", "space_group": "Pnma", "property": "large polarons", "method": {"name": "r²SCAN, by Fröhlich's model and Feynman's solution of it, from the band masses, the Born charges and the vibrations at Γ", "program": "dft", "known_error": "In our tests on six simple semiconductors and halides, the electrons' coupling lay within 20% of the value that follows from measurements in five (listed by Devreese, arXiv:cond-mat/0004497) and was half of it in CuCl (whose measured phonon we took from memory), and holes, edges of d or f bands and compounds of Pb, Bi or Po weren't tested."}, "notes": ["Spin–orbit coupling is left out. Where an edge is made of the levels of In, other than s levels, it can change that carrier's mass severalfold, and the other values change with the mass.", "Masses are in electron masses, at the polar phonons' energy from each band edge, and α is the Fröhlich coupling. The model leaves out short-range forces, which can trap a carrier whatever its α.", "Here k is in the reciprocal vectors of the cell that is given.", "The remaining notes are on the crystal's structure and ground state.", "The gap in r²SCAN is typically 20 to 30% too narrow, by our tests."], "values": {"electron_frohlich_coupling": 1.22, "electron_polaron_binding_meV": 77, "electron_polaron_mass_m_e": 0.35, "hole_frohlich_coupling": null, "hole_polaron_binding_meV": null, "hole_polaron_mass_m_e": null, "mean_longitudinal_polar_phonon_meV": 62}, "structure": {"cell": {"a": 10.158, "b": 3.328, "c": 11.761}, "sites": [["Ba", "4c", 0.2451, 0.25, 0.1514], ["In", "4c", 0.0701, 0.25, 0.3906], ["In", "4c", 0.0793, 0.25, 0.8937], ["O", "4c", 0.0716, 0.25, 0.5744], ["O", "4c", 0.2934, 0.25, 0.8471], ["O", "4c", 0.3857, 0.25, 0.5153], ["O", "4c", 0.4786, 0.25, 0.2825]], "relaxed_in": "r²SCAN", "starting_structure": "a calculated one from the Alexandria database"}, "ground_state": {"method": "r²SCAN", "program": "dft", "energy_above_hull_meV_per_atom": 0, "magnetic_order": "none"}, "notes_on_the_results": {"notes": ["ε∞ is 4.43 and ε₀ is 14.1, and 1/ε∞ − 1/ε₀, as a mean over directions, is 0.155. The longitudinal polar modes that screen most lie at about 64 meV.", "Electrons, at Γ: the conductivity mass is 0.28, and α uses ⟨√m⟩² = 0.28. Summed over the polar modes, α is 1.22, and with a mean phonon of 62 meV the length √(ħ/2mω) is 14.9 Å. The polaron is bound by 76.7 meV, and its mass is 0.35.", "Holes, at a point near k = (0.29, 0.46, 0.06): by our interpolation, one of their bands is flat, or curves the other way, in some direction, so no mass is given, and the model isn't applied.", "Each band within 0.12 eV of an edge is calculated out to 0.4 Å⁻¹ from it, and interpolated smoothly between the calculated directions. The conductivity mass is from the carriers' mean squared speed in those bands, by Boltzmann's weights. Their kT is set to two fifths of the phonons' energy, so that a parabolic band's current would be carried at that energy.", "For the coupling and the range of masses, a band is taken as a parabola in each direction, which understates α and the polaron's mass where it flattens further out. Where it doesn't reach the phonons' energy, the parabola is fitted where it comes nearest to that, and is rough. In the coupling, a split-off band counts by its Boltzmann factor at 300 K, or is left out if it's over 0.04 eV away and flat in some direction. A polaron's mass is the conductivity mass times the factor that Feynman's whole solution gives for the ellipsoid that best fits its band."]}, "run_times": {"this_property": ["r²SCAN DFPT Γ-point phonons, permittivity and Born charges with their ground state (28 atoms, 40 k-points, further k-points of its own for the field's response): 1.9 min on 16 vCPUs (Intel Xeon).", "r²SCAN single point with band energies, 2 runs (28 atoms, 24 k-points): 9 s (bands at 56 k-points) and 60 s (bands at 393 k-points) on 16 vCPUs.", "r²SCAN single point with band energies, 3 runs (28 atoms, 24 k-points): from 29 s (bands at 1 k-point) to 48 s (bands at 13 k-points) on 4 vCPUs (Intel Xeon), summing to 2.0 min.", "Together these used 57 vCPU-minutes."]}}